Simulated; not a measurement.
{"formula": "SrZnMnSe3", "space_group": "Cmcm", "property": "relaxed structure and formation energy", "method": {"name": "r²SCAN", "program": "dft", "known_error": "On compounds other than oxides and halides in our tests, it missed measured formation enthalpies by 0.06 eV per atom and volumes by 1.6% on average. Its competing phases and elements may have used any of our builds. Put on one zero, their energies agreed within 0.13 meV per atom in nine of ten, but about one magnetic run in fifty ended in another state."}, "notes": ["A learned potential took the relaxation's first steps, and DFT finished it. No distortion of lower symmetry was looked for, except any that an order of spins or orbitals brings, so the crystal may be unstable against one.", "The hull is built from a list of measured and predicted phases of these elements, in the same method. Most of those were relaxed by a learned potential and then loosely by DFT, which in a few left the potential's cell as it was.", "In our tests the cohesive energies of 22 transition metals missed by 0.4 eV per atom on average, and a compound carries its elements' errors in proportion.", "A label such as Se1 counts that element's sites, in the structure's order.", "Our list of phases has no other structure of this formula, so none was compared.", "Its gap is called direct or indirect in the zone of the magnetic cell, which is twice as large as the crystal's primitive cell and folds its bands.", "r²SCAN can choose the wrong magnetic order, or give one to a crystal that really has none."], "caution": "Some of these results are doubtful; see the notes after them.", "structure": {"cell": {"a": 4.03, "b": 13.583, "c": 10.406}, "sites": [["Sr", "4c", 0, 0.2429, 0.25], ["Zn", "4c", 0, 0.5263, 0.25], ["Mn", "4a", 0, 0, 0], ["Se", "4c", 0, 0.9203, 0.25], ["Se", "8f", 0, 0.3688, 0.5616]], "relaxed_in": "r²SCAN", "before_relaxation": {"source": "a calculated one from the Open Quantum Materials Database", "space_group": "Cmcm", "cell": {"a": 4.041, "b": 13.651, "c": 10.327}, "sites": [["Sr", "4c", 0, 0.2421, 0.25], ["Zn", "4c", 0, 0.5267, 0.25], ["Mn", "4a", 0, 0, 0], ["Se", "4c", 0, 0.92, 0.25], ["Se", "8f", 0, 0.3681, 0.5579]]}}, "values": {"formation_energy_eV_per_atom": -1.303, "energy_above_hull_meV_per_atom": 86, "cohesive_energy_eV_per_atom": 3.65, "band_gap_eV": 1.84, "gap_is_direct": true, "least_direct_gap_eV": 1.84, "density_g_per_cm3": 5.19, "volume_Å3_per_atom": 23.74, "magnetic_order": "antiferromagnetic", "kind_of_order_is_decided_in_this_method": true, "net_moment_μB_per_formula_unit": 0.0, "dimensions_of_bonding": 3, "is_polar": false, "nearest_neighbours_Å": {"Zn–Se": 2.42, "Mn–Se": 2.77, "Sr–Se": 3.14}, "neighbours": {"Sr": "8 Se (2 at 3.14, 4 at 3.19 and 2 at 3.67 Å) and 2 Zn at 3.57 Å [1 more Se at 4.38 Å]", "Zn": "4 Se (2 at 2.42 and 2 at 2.48 Å) [ZnSe₄ tetrahedron]", "Mn": "6 Se (4 at 2.77 and 2 at 2.82 Å) [MnSe₆ octahedron, angles 86 to 94°]", "Se1": "2 Zn at 2.48 Å (109° apart), 2 Mn at 2.82 Å and 2 Sr at 3.14 Å", "Se2": "1 Zn at 2.42 Å, 2 Mn at 2.77 Å and 3 Sr (2 at 3.19 and 1 at 3.67 Å)"}, "shortest_distances_of_other_pairs_Å": {"Zn–Mn": 3.31}, "lowest_mixture_of_other_formulas": [{"formula": "MnSe", "space_group": "F-43m", "share_of_atoms": 0.333, "formation_energy_eV_per_atom": -0.94, "structure_is_from": "the Materials Project"}, {"formula": "SrSe", "space_group": "Fm-3m", "share_of_atoms": 0.333, "formation_energy_eV_per_atom": -2.376, "structure_is_from": "the Materials Project"}, {"formula": "ZnSe", "space_group": "F-43m", "share_of_atoms": 0.333, "formation_energy_eV_per_atom": -0.851, "structure_is_from": "the Materials Project"}], "energy_above_that_mixture_meV_per_atom": 86}, "notes_on_the_results": {"notes": ["In a separate calculation of its elastic constants at 0 K, a strain lowered the structure's energy, so it came out mechanically unstable. These values are for it undistorted.", "Through its 8 Se, Sr shares faces with 2 Sr, edges with 4 Sr, 3 Zn and 6 Mn, and corners with 4 Zn and 4 Mn. Through its 4 Se, Zn shares edges with 3 Sr and 4 Mn, and corners with 4 Sr and 2 Zn (Zn–Se–Zn 109°). Through its 6 Se, Mn shares edges with 6 Sr, 4 Zn and 2 Mn, and corners with 4 Sr and 2 Mn (Mn–Se–Mn 135°).", "The formation energy is relative to fcc Sr (ferromagnetic in r²SCAN, unlike the real metal; the moments lower that metal by about 8 meV per Sr atom), hcp Zn, antiferromagnetic δ-Mn (lower in r²SCAN than its usual form) and trigonal Se.", "The MnSe in the mixture lies 40 meV per atom below its usual form, which is in space group Fm-3m (COD 1541251).", "Without a U, the gap in r²SCAN of a compound with moments on an open d shell can be several times too narrow."]}, "run_times": {"relaxation_and_ground_state": ["The learned potential PET-OMat, first guess at the structure, which DFT may not use (12 atoms): 7 s on 4 vCPUs (Intel Xeon).", "r²SCAN single point, 8 runs (spin-polarised): from 15 s (12 atoms, 48 k-points, light settings) to 35 s (24 atoms, 24 k-points, light settings) on 4 vCPUs, summing to 3.1 min.", "r²SCAN single point, 5 runs (spin-polarised): from 8 s (24 atoms, 24 k-points, light settings) to 20 s (24 atoms, 72 k-points) on 16 vCPUs (AMD EPYC), summing to 63 s.", "r²SCAN relaxation (12 atoms, 48 k-points, spin-polarised, 6 steps): 14 s on 16 vCPUs (AMD EPYC).", "r²SCAN single point with band energies, 2 runs (24 atoms, 72 k-points, spin-polarised): 24 s (bands at 4 k-points) and 41 s (bands at 42 k-points) on 16 vCPUs (AMD EPYC).", "Together these used 51 vCPU-minutes."]}}